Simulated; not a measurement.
{"formula": "La5Mg4Ag", "space_group": "P4/mmm", "property": "magnetic moments under pressure", "method": {"name": "r²SCAN, from cells of slightly less and more volume with the shape and atoms relaxed, at 0 K", "program": "dft", "known_error": "In our tests of r²SCAN on three strongly magnetic metals, the net moment's fall with pressure was within 12% of the measured one in two of them, but three times too small in YFe₂, and in 29 crystals whose d ln m/d ln V was 1 or more, another meta-GGA found no magnetic order in half, and typically differed by a factor of two in the rest."}, "caution": "The crystal's structure or ground state is in some doubt; see the notes after the results.", "structure": {"cell": {"a": 3.947, "c": 19.693}, "sites": [["La", "1a", 0, 0, 0], ["La", "2g", 0, 0, 0.2044], ["La", "2g", 0, 0, 0.4076], ["Mg", "2h", 0.5, 0.5, 0.1025], ["Mg", "2h", 0.5, 0.5, 0.304], ["Ag", "1d", 0.5, 0.5, 0.5]], "relaxed_in": "r²SCAN", "starting_structure": "a calculated one from the Alexandria database"}, "values": {"log_moment_slope_with_log_volume": 3.61, "hydrostatic_bulk_modulus_GPa": 37.2}, "ground_state": {"method": "r²SCAN", "program": "dft", "energy_above_hull_meV_per_atom": 6, "magnetic_order": "ferrimagnetic", "kind_of_order_is_decided_in_this_method": false}, "notes_on_the_results": {"notes": ["With 2% less and more volume (steps of 0.02 in ln V), and the shape and atoms relaxed, in the same magnetic order, the pressure changes by +0.77 and −0.72 GPa, which is a bulk modulus of 37.2 GPa. Each 1% of volume changes a by 0.28% and c by 0.44%.", "The integral of the spin density's size, which is 0.11 μB per atom, changes by −7.38% when squeezed and by +7.06% when stretched, so d ln m/d ln V is 3.61. The net moment changes by +0.001 and −0.004 μB per formula unit.", "The remaining notes are on the crystal's structure and ground state.", "The magnetic order is undecided, since the lowest states are too close to rank with confidence. DFT often gives a metal weak moments that the real one lacks, so this one's may not be real."]}, "run_times": {"this_property": ["r²SCAN relaxation in a fixed cell, 5 runs (10 atoms, 324 k-points, spin-polarised): from 21 s (1 step) to 48 s (3 steps) on 16 vCPUs (AMD EPYC), summing to 2.8 min."]}}